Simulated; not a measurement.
{"formula": "Hf2TiNi2Pd2P4", "space_group": "Pm", "property": "Bader charges", "method": {"name": "r²SCAN, with Bader's analysis of the density", "program": "our DFT code", "known_error": "In our tests on over 100 crystals, our DFT code's and VASP's mean charges of an element differed by 0.01 e in the median, and by about 0.3 e at most, in perchlorates, where our DFT code's match a calculation with all the electrons."}, "notes": ["Sites are numbered by element in the order of the structure's list, and are given only where an element's atoms differ by 0.05 e or more.", "A Bader charge is not an oxidation state: in a salt it's usually smaller, and in an alloy it also counts how the atoms share the space.", "Our own script averages the atoms' charges, and gives any maximum of the density on a bond between two like atoms of a non-metal or metalloid to those atoms.", "Electrons between the atoms, as in an electride, count as an atom's unless the density has a maximum there.", "The values leave out spin–orbit coupling."], "values": {"mean_charges_e": {"Hf": 1.77, "Ti": 1.51, "Ni": -0.12, "Pd": -0.41, "P": -0.99}, "charges_of_unlike_sites_e": {"Hf1": 1.74, "Hf2": 1.8, "Pd1": -0.35, "Pd2": -0.48, "P1": -0.84, "P2": -0.92, "P3": -1.22, "P4": -0.99}, "mean_basin_volumes_Å3": {"Hf": 12.5, "Ti": 10.1, "Ni": 11.7, "Pd": 17.0, "P": 18.3}}, "structure": {"cell": {"a": 6.269, "b": 3.703, "c": 7.135, "beta": 90.6}, "sites": [["Hf", "1a", 0, 0, 0], ["Hf", "1b", 0.0638, 0.5, 0.6202], ["Ti", "1a", 0.5027, 0, 0.1426], ["Ni", "1a", 0.8954, 0, 0.3671], ["Ni", "1b", 0.1572, 0.5, 0.2534], ["Pd", "1a", 0.3893, 0, 0.7334], ["Pd", "1b", 0.6813, 0.5, 0.8752], ["P", "1a", 0.2749, 0, 0.4115], ["P", "1a", 0.7793, 0, 0.6684], ["P", "1b", 0.2915, 0.5, 0.9559], ["P", "1b", 0.7809, 0.5, 0.2126]], "relaxed_in": "r²SCAN", "starting_structure": "a calculated one from the Open Quantum Materials Database"}, "ground_state": {"method": "r²SCAN", "program": "our DFT code", "energy_above_hull_meV_per_atom": 37, "magnetic_order": "none"}, "run_times": {"this_property": ["Our DFT code, r²SCAN single point with Bader charges (11 atoms, 512 k-points): 31 s on 16 vCPUs (AMD EPYC)."]}}